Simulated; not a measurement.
{"formula": "RbFeF4", "space_group": "P4/mbm", "property": "altermagnetism and spin splitting", "method": {"name": "r²SCAN+U (U = 2.5 eV on Fe)", "program": "dft", "known_error": "Its classing of a given order agreed with a second analysis for all 137 antiferromagnets in our tests, so it is as sure as the calculated order and structure."}, "notes": ["In the calculated order, spins are opposed in all of the Fe–Fe pairs at 3.79 Å and in none at 5.36 Å. The real crystal's pattern can be another.", "The remaining notes are on the crystal's structure and ground state.", "A real form can lie above another if it is made at high pressure or temperature. DFT can also misrank two forms, as r²SCAN puts rutile above anatase, and hcp Co above bcc.", "In our tests on five chlorides and bromides, the gap in r²SCAN with a U was up to 1.5 eV too narrow. We have tested no fluoride, whose gap may be several eV too narrow.", "r²SCAN+U can choose the wrong magnetic order, or give one to a crystal that really has none."], "values": {"is_altermagnet": false, "largest_spin_moment_within_a_sphere_μB": 4.03, "best_other_order_less_best_altermagnet_meV_per_magnetic_atom": -1.0}, "structure": {"cell": {"a": 5.363, "c": 6.443}, "sites": [["Rb", "2c", 0, 0.5, 0.5], ["Fe", "2a", 0, 0, 0], ["F", "4e", 0, 0, 0.2934], ["F", "4g", 0.1868, 0.6868, 0]], "relaxed_in": "r²SCAN+U (U = 2.5 eV on Fe)", "starting_structure": "a calculated one from the Materials Project"}, "ground_state": {"method": "r²SCAN+U", "program": "dft", "energy_above_hull_meV_per_atom": 7, "magnetic_order": "antiferromagnetic"}, "notes_on_the_results": {"notes": ["It isn't an altermagnet, since a translation takes one spin's atoms to the other's, which makes the two spins' bands the same at every k-point. Of the orders that were searched, the best altermagnet lies 1 meV per Fe higher. That compares the best order of each sort on the structure and k-points of the search's rougher runs, and so leaves out what each gains by relaxing. The two oppose about the same shares of the near pairs of spins, so a list of orders by those shares may show them as one.", "The remaining notes are on the crystal's structure and ground state.", "The crystal lies 7 meV per atom above another structure of this formula, a measured one (COD 1000439) in space group Pbcm."]}}